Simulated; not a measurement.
{"formula": "Sc3Zn2Ga3", "space_group": "Cmcm", "property": "relaxed structure and formation energy", "method": {"name": "r²SCAN", "program": "dft", "known_error": "On alloys and other crystals with few anions or none in our tests, it missed measured formation enthalpies by 0.05 eV per atom and volumes by 1.5% on average. Its competing phases and elements may have used any of our builds. Put on one zero, their energies agreed within 0.13 meV per atom in nine of ten, but about one magnetic run in fifty ended in another state."}, "notes": ["A learned potential took the relaxation's first steps, and DFT finished it. No distortion of lower symmetry was looked for, except any that an order of spins or orbitals brings, so the crystal may be unstable against one.", "The hull is built from a list of measured and predicted phases of these elements, in the same method. Most of those were relaxed by a learned potential and then loosely by DFT, which in a few left the potential's cell as it was.", "In our tests the cohesive energies of 22 transition metals missed by 0.4 eV per atom on average, and a compound carries its elements' errors in proportion.", "The states at the Fermi level are averaged over about 0.1 eV.", "A label such as Sc1 counts that element's sites, in the structure's order.", "The formation energy is relative to hcp Sc (ferromagnetic in r²SCAN, unlike the real metal; the moments lower that metal by about 40 meV per Sc atom), hcp Zn and α-Ga.", "Our list of phases has no other structure of this formula, so none was compared."], "caution": "Some of these results are doubtful; see the notes after them.", "values": {"formation_energy_eV_per_atom": -0.586, "energy_above_hull_meV_per_atom": 48, "cohesive_energy_eV_per_atom": 3.53, "band_gap_eV": 0.0, "states_at_fermi_level_per_eV_per_atom": 0.4, "unenhanced_sommerfeld_coefficient_mJ_per_K2_per_mol_of_atoms": 0.94, "density_g_per_cm3": 5.48, "volume_Å3_per_atom": 17.99, "magnetic_order": "ferromagnetic", "kind_of_order_is_decided_in_this_method": false, "net_moment_μB_per_formula_unit": 0.79, "dimensions_of_bonding": 3, "is_polar": false, "nearest_neighbours_Å": {"Zn–Ga": 2.45, "Sc–Ga": 2.85}, "neighbours": {"Sc1": "5 Ga (2 at 2.86, 1 at 2.92 and 2 at 2.98 Å), 4 Zn at 3.01 Å and 6 Sc (2 at 3.34 and 4 at 3.61 Å)", "Sc2": "7 Ga at 2.85 to 3.30 Å, 4 Zn (2 at 2.95, 1 at 2.98 and 1 at 3.22 Å) and 5 Sc at 3.34 to 3.71 Å", "Zn": "4 Ga (2 at 2.45, 1 at 2.53 and 1 at 2.66 Å) and 6 Sc at 2.95 to 3.22 Å", "Ga1": "2 Zn at 2.53 Å (109° apart) and 7 Sc (4 at 2.85, 1 at 2.92 and 2 at 2.98 Å)", "Ga2": "3 Zn (2 at 2.45 and 1 at 2.66 Å), 1 Ga at 2.49 Å and 6 Sc at 2.86 to 3.30 Å"}, "shortest_distances_of_other_pairs_Å": {"Zn–Zn": 3.5}, "lowest_mixture_of_other_formulas": [{"formula": "ScZnGa", "space_group": "P6_3mc", "share_of_atoms": 0.75, "formation_energy_eV_per_atom": -0.617, "structure_is_from": "our own calculations"}, {"formula": "ScGa", "space_group": "Cmcm", "share_of_atoms": 0.25, "formation_energy_eV_per_atom": -0.683, "structure_is_from": "the Materials Project"}], "energy_above_that_mixture_meV_per_atom": 48}, "structure": {"cell": {"a": 4.146, "b": 10.136, "c": 13.697}, "sites": [["Sc", "4c", 0, 0.1458, 0.25], ["Sc", "8f", 0, 0.4193, 0.1145], ["Zn", "8f", 0, 0.2872, 0.5991], ["Ga", "4c", 0, 0.8573, 0.25], ["Ga", "8f", 0, 0.1084, 0.043]], "relaxed_in": "r²SCAN", "before_relaxation": {"source": "a calculated one from the Alexandria database", "space_group": "Cmcm", "cell": {"a": 4.186, "b": 10.197, "c": 13.774}, "sites": [["Sc", "4c", 0, 0.1498, 0.25], ["Sc", "8f", 0, 0.4209, 0.114], ["Zn", "8f", 0, 0.2858, 0.6008], ["Ga", "4c", 0, 0.8642, 0.25], ["Ga", "8f", 0, 0.1084, 0.044]]}}, "notes_on_the_results": {"notes": ["The magnetic order is undecided, since the lowest states are too close to rank with confidence. DFT often gives a metal weak moments that the real one lacks, so this one's may not be real."]}, "run_times": {"relaxation_and_ground_state": ["The learned potential PET-MAD, first guess at the structure, which DFT may not use (16 atoms): 13 s on 4 vCPUs (AMD EPYC).", "r²SCAN single point, 2 runs (16 atoms): 21 s (160 k-points, light settings) and 26 s (40 k-points, spin-polarised) on 4 vCPUs (AMD EPYC).", "r²SCAN single point, 15 runs (spin-polarised): from 17 s (16 atoms, 192 k-points, light settings) to 2.6 min (64 atoms, 80 k-points, light settings) on 16 vCPUs (AMD EPYC), summing to 9.4 min.", "r²SCAN relaxation (16 atoms, 180 k-points, spin-polarised, 5 steps): 33 s on 16 vCPUs (AMD EPYC).", "r²SCAN single point with band energies (16 atoms, 300 k-points, bands at 147 k-points, spin-polarised): 28 s on 16 vCPUs (AMD EPYC).", "Together these used 2.8 vCPU-hours."]}}